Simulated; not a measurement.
{"formula": "Ba3HfSn2O9", "space_group": "P-3m1", "property": "surface energy and band edges", "of": {"face": "(0 1 -1 2)", "termination": "half a plane of O, with BaSnO at 0.50 Å, 2 O at 0.98 Å and BaHfO at 1.47 Å beneath it as cut"}, "method": {"name": "r²SCAN on a slab, with HSE06 for the band edges that are marked so", "program": "dft", "known_error": "In our tests on ten faces, ionisation energies were on average 0.4 eV off in HSE06 and 0.8 in r²SCAN, and up to 1.1 and 1.7 too low (MgO), and seven faces' affinities 0.3 and 0.4 eV off on average, and up to 0.9 and 1.2; the surface energy is untested."}, "notes": ["The band edges are the crystal's own, and leave out the face's states in the gap.", "The cut leaves half of one plane on each side, and a face that ends in a whole plane can have very different values.", "The cut breaks 24.7 Ba–O (2.91 to 2.95 Å), 5.5 Sn–O (2.07 Å) and 2.7 Hf–O (2.08 Å) bonds per nm², for the two new faces together.", "The slab is bare and stoichiometric. A learned potential (PET-OMat) chose its cut and starting positions, from which r²SCAN relaxed it, with its middle held. A reconstruction may have been missed.", "The values leave out spin–orbit coupling.", "The remaining notes are on the crystal's structure and ground state.", "The gap in r²SCAN is typically 20 to 30% too narrow, by our tests."], "caution": "Some of these results are doubtful; see the notes after them.", "structure": {"cell": {"a": 5.862, "c": 7.181}, "sites": [["Ba", "1a", 0, 0, 0], ["Ba", "2d", "1/3", "2/3", 0.3303], ["Hf", "1b", 0, 0, 0.5], ["Sn", "2d", "1/3", "2/3", 0.833], ["O", "3e", 0.5, 0, 0], ["O", "6i", 0.1671, 0.8329, 0.6673]], "relaxed_in": "r²SCAN", "starting_structure": "a calculated one from the Alexandria database", "slab": {"atoms": 90, "thickness_A": 17.6, "surface_cell": {"a": 5.86, "b": 12.44, "gamma": 90.0}}}, "values": {"surface_energy_J_per_m2": 1.3, "ionisation_energy_eV": 6.0, "electron_affinity_eV": 2.63, "ionisation_energy_hse06_eV": 6.72, "electron_affinity_hse06_eV": 2.38, "gap_at_face_eV": 2.86, "filled_surface_states_above_valence_top_eV": 0.5, "tensile_surface_stress_averaged_over_directions_N_per_m": 0.6, "outer_atoms_move_out_from_slab_middle_A": {"O": 0.39}}, "ground_state": {"method": "r²SCAN", "program": "dft", "energy_above_hull_meV_per_atom": 0, "magnetic_order": "none"}, "notes_on_the_results": {"notes": ["Relaxing moves O atoms by up to 1.5 Å, so the values are of a face that has rearranged, and may no longer end as it was cut."]}, "run_times": {"this_property": ["The learned potential PET-OMat, first guess at the structure, which DFT may not use (15 atoms): 9 s on 4 vCPUs (AMD EPYC).", "The learned potential PET-OMat, screening and relaxations of candidate slabs, 3 runs (at most 128 atoms): from 1.8 min (1 face) to 7.4 min (13 faces) on 16 vCPUs (AMD EPYC), summing to 12 min.", "r²SCAN single point, 8 runs (cell with vacuum): from 17 s (45 atoms, 9 k-points) to 66 s (90 atoms, 8 k-points) on 16 vCPUs (AMD EPYC), summing to 5.0 min.", "r²SCAN single point, 5 runs: from 12 s (15 atoms, 60 k-points) to 40 s (60 atoms, 3 k-points, cell with vacuum) on 4 vCPUs (AMD EPYC), summing to 2.0 min.", "r²SCAN relaxation in a fixed cell, 6 runs (cell with vacuum): from 26 s (45 atoms, 9 k-points, 7 steps) to 71 s (90 atoms, 6 k-points, 7 steps) on 16 vCPUs (AMD EPYC), summing to 4.3 min.", "r²SCAN single point with band energies, 3 runs (cell with vacuum): from 83 s (60 atoms, 12 k-points, bands at 22 k-points) to 2.7 min (90 atoms, 8 k-points, bands at 18 k-points) on 16 vCPUs (AMD EPYC), summing to 5.7 min.", "r²SCAN single point with band energies (15 atoms, 36 k-points, bands at 1 k-point): 5 s on 4 vCPUs (AMD EPYC).", "HSE06 single point with band energies (15 atoms, 36 k-points, bands at 1 k-point): 14 s on 16 vCPUs (AMD EPYC).", "HSE06 single point, 3 runs (cell with vacuum): from 77 s (45 atoms, 6 k-points) to 1.9 min (45 atoms, 9 k-points) on 16 vCPUs (AMD EPYC), summing to 4.7 min.", "Together these used 8.6 vCPU-hours.", "These runs were for 3 cuts of its faces together."]}}